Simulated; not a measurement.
{"formula": "Pd8Sn2P", "space_group": "C2/m", "property": "optical response and colour of a metal", "method": {"name": "r²SCAN", "program": "dft", "known_error": "In our tests on 21 metals, its reflectance near 633 nm missed the measured one by 4 percentage points in the median, but by 19 to 28 in copper, TiN and AuAl₂, and in an earlier test by 38 in VN."}, "notes": ["The spectrum is that of independent particles, without local fields or spin–orbit coupling. The free electrons' damping isn't calculated, but taken as 0.1 eV. The transitions between bands are smeared by 0.1 eV, and their lifetimes, which would smooth peaks and dips, are left out.", "A reflectance is a flat surface's at normal incidence, and the colour is that of its mirror reflection in daylight. They and ε are means over polarisations. The film is free-standing and has that mean ε, and the sunlight is AM1.5G. The sphere is far smaller than the wavelength, and a value for a range is a mean over photon energy.", "The lowest plasmon is taken as the first energy at which ε₁ rises through zero with an ε₂ under 2, or under 5 if that zero is sharp."], "caution": "The crystal's structure or ground state is in some doubt; see the notes after the results.", "values": {"unscreened_plasma_energy_of_free_electrons_eV": 4.41, "least_unscreened_plasma_energy_over_polarisations_eV": 3.22, "polarisation_of_plasmon_and_onset": "in the direction in which the crystal conducts best", "lowest_plasmon_eV": null, "interband_onset_eV": null, "reflectance_percent": {"450 nm": 51, "550 nm": 55, "633 nm": 57, "650 nm": 58}, "permittivity_at_633_nm": {"ε1": -4.6, "ε2": 18}, "interband_ε2": {"0.5 eV": 47, "0.75 eV": 43, "1 eV": 37, "1.25 eV": 32, "1.5 eV": 26, "2 eV": 17, "3 eV": 9.6, "5 eV": 6.7}, "plasmonic_quality_−ε1/ε2_at_633_nm": 0.26, "colour_CIELAB": {"L*": 79, "a*": -1, "b*": 4, "C*": 4}, "sunlight_absorbed_by_an_opaque_piece_percent": 39, "daylight_through_a_10_nm_film_percent": 27, "width_of_hyperbolic_range_eV": 0.0, "absorption_of_a_small_sphere_in_water_um2_per_um3": {"400 to 700 nm": 20, "700 to 1350 nm": 5.1}, "mean_interband_ε2_from_800_to_2500_nm": 36}, "structure": {"cell": {"a": 14.884, "b": 4.461, "c": 5.678, "beta": 111.46}, "sites": [["Pd", "4i", 0.1179, 0, 0.3924], ["Pd", "4i", 0.1366, 0, 0.9032], ["Pd", "4i", 0.3027, 0, 0.7757], ["Pd", "4i", 0.4941, 0, 0.2345], ["Sn", "4i", 0.3207, 0, 0.3135], ["P", "2a", 0, 0, 0]], "relaxed_in": "r²SCAN", "starting_structure": "a guess, made by putting other elements into a known structure and scaling its cell"}, "ground_state": {"method": "r²SCAN", "program": "dft", "energy_above_hull_meV_per_atom": 39, "magnetic_order": "none"}, "notes_on_the_results": {"notes": ["The free electrons' plasma energy is 4.41 eV (5.9 along b, 3.7 nearly perpendicular to the ab plane and 3.2 at 10° from a). The plasmon is given for light polarised in the direction in which the crystal conducts best. That polarisation's ε₁ first rises through zero at 3.48 eV, but with an ε₂ of 7.5 that is too damped to count as a plasmon. That polarisation has no plasmon up to 24 eV.", "For light polarised in the direction in which the crystal conducts best, the ε₂ of the transitions between bands is already over 1 at 0.3 eV, the lowest energy that is looked at, so no onset is given.", "At 633 nm, by axis, ε is −10 + 20i at 7° from c, −3.7 + 13i along b and −0.23 + 21i nearly perpendicular to the bc plane. Depending on the polarisation, the reflectance runs from 53 to 65%, a contrast of 12 points.", "The absorption of a small sphere of it in water has no strong, clear peak between 0.5 and 5 eV, but rises to 62 μm² per μm³ by 5 eV. The sphere's plasmon needs ε₁ near −3.5 and a small ε₂.", "From 3.48 eV to 4.51 eV, ε₁ is negative for one polarisation and positive for another, and that is the widest of several such stretches. But to count as hyperbolic it has to be larger in size than ε₂ in both, and no such range is 0.05 eV wide. Within that stretch it comes nearest at 3.87 eV, where ε is −0.92 + 7.7i at 11° from a and 0.88 + 7.4i along b.", "The remaining notes are on the crystal's structure and ground state.", "The crystal's relaxation moved far from the starting structure."]}, "run_times": {"this_property": ["r²SCAN single point with independent-particle optics (11 atoms, 384 k-points, 184 bands, k·p interpolation between the k-points): 1.8 min on 16 vCPUs (AMD EPYC)."]}}